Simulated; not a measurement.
{"formula": "SrPtV2O8", "space_group": "P-3m1", "property": "band gap under pressure", "method": {"name": "r²SCAN, from cells of slightly less and more volume with the shape and atoms relaxed, at 0 K", "program": "dft", "known_error": "In our tests of r²SCAN on nine mostly stiff crystals without moments, the gap's dE/d ln V was on average 1.0 eV from the measured one and its dE/dP 7 meV per GPa, though a soft crystal's error per GPa can be many times that."}, "notes": ["The slopes leave out spin–orbit coupling, which can change them.", "The remaining notes are on the crystal's structure and ground state.", "In our tests on thirteen oxides of pentavalent V, the gap in r²SCAN was from 13% narrower than the measured one to 30% wider, and more often wider."], "caution": "Some of these results are doubtful; see the notes after them.", "structure": {"cell": {"a": 5.497, "c": 6.803}, "sites": [["Sr", "1a", 0, 0, 0], ["Pt", "1b", 0, 0, 0.5], ["V", "2d", "1/3", "2/3", 0.2453], ["O", "2d", "1/3", "2/3", 0.005], ["O", "6i", 0.1587, 0.8413, 0.3152]], "relaxed_in": "r²SCAN", "starting_structure": "a calculated one from the Alexandria database"}, "values": {"gap_slope_with_pressure_meV_per_GPa": 11.6, "gap_slope_with_log_volume_eV": -0.95, "least_direct_gap_slope_with_log_volume_eV": -1.01, "hydrostatic_bulk_modulus_GPa": 81.9}, "ground_state": {"method": "r²SCAN", "program": "dft", "energy_above_hull_meV_per_atom": 51, "band_gap_eV": 2.18, "band_gap_with_spin_orbit_eV": 2.13, "magnetic_order": "none"}, "notes_on_the_results": {"notes": ["With 2% less and more volume (steps of 0.02 in ln V), and the shape and atoms relaxed, the pressure changes by +1.72 and −1.56 GPa, which is a bulk modulus of 81.9 GPa. Each 1% of volume changes a by 0.24% and c by 0.53%.", "The r²SCAN gap changes by +18 meV when squeezed and by −20 meV when stretched, so dE/d ln V is −0.95 eV and dE/dP is 11.6 meV per GPa.", "The least direct gap changes by +20 meV when squeezed and by −21 meV when stretched, so its dE/d ln V is −1.01 eV and its dE/dP is 12.4 meV per GPa.", "A slope of under 1 eV in the volume is within the method's error, so even its sign is unsure."]}, "run_times": {"this_property": ["r²SCAN relaxation in a fixed cell, 5 runs (12 atoms, 288 k-points): from 8 s (2 steps) to 13 s (5 steps) on 16 vCPUs, summing to 49 s.", "r²SCAN single point with band energies, 3 runs (12 atoms, bands at 47 k-points): from 9 s (4×4×4 k-mesh) to 11 s (72 k-points) on 4 vCPUs (AMD EPYC), summing to 30 s.", "Together these used 15 vCPU-minutes."]}}